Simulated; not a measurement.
{"formula": "GeSi7O16", "space_group": "P3_121", "property": "spin–orbit splittings at the band edges", "method": {"name": "r²SCAN with spin–orbit coupling", "program": "dft", "known_error": "In our tests on 11 semiconductors with no atom heavier than tellurium, r²SCAN's split-off energies were typically 5% under the measured ones (in Carrier and Wei, arXiv:cond-mat/0403409), while its gaps are usually too narrow, and its spin splittings have had only one test against measurement (Sakano et al., arXiv:1205.3005)."}, "notes": ["The bands, and so the gap, were made self-consistent with spin–orbit coupling, with no atom moved.", "The remaining notes are on the crystal's structure and ground state.", "The gap in r²SCAN is typically 20 to 30% too narrow, by our tests."], "values": {"r²SCAN_gap_without_the_coupling_eV": 6.07, "r²SCAN_gap_with_the_coupling_eV": 6.07, "valence_top_at": "K", "conduction_bottom_at": "Γ", "valence_spin_splitting_meV": 0, "conduction_spin_splitting_meV": 0, "conduction_spin_splitting_coefficient_α_eV_Å": "under 0.05"}, "structure": {"cell": {"a": 9.863, "c": 10.869}, "sites": [["Ge", "3a", 0.2342, 0, "1/3"], ["Si", "3a", 0.7353, 0, "1/3"], ["Si", "3b", 0.236, 0, "5/6"], ["Si", "3b", 0.7286, 0, "5/6"], ["Si", "6c", 0.2319, 0.5015, 0.3364], ["Si", "6c", 0.2345, 0.501, 0.8372], ["O", "6c", 0.0569, 0.8515, 0.28], ["O", "6c", 0.0657, 0.3689, 0.7857], ["O", "6c", 0.0721, 0.3667, 0.2747], ["O", "6c", 0.0735, 0.8663, 0.7739], ["O", "6c", 0.1336, 0.7057, 0.6092], ["O", "6c", 0.1417, 0.7081, 0.1136], ["O", "6c", 0.2057, 0.6379, 0.3937], ["O", "6c", 0.2106, 0.6373, 0.8961]], "relaxed_in": "r²SCAN", "starting_structure": "an ordered model of a disordered alloy, made by putting other elements into a structure from the Materials Project or the Crystallography Open Database and relaxing it with the learned potential PET-OMat"}, "ground_state": {"method": "r²SCAN", "program": "dft", "energy_above_hull_meV_per_atom": 13, "magnetic_order": "none"}, "notes_on_the_results": {"notes": ["Without the coupling, neither edge is a threefold level that lies clear of the other bands, so no split-off energy is given.", "Spins at the valence edge: the band's two branches lie within 1 meV of each other. The edge is a valley away from the k-points at which time reversal makes them meet, so it has no linear coefficient.", "Spins at the conduction edge: the band's two branches lie within 1 meV of each other. Near Γ they have no splitting that is linear in k, or one with a coefficient under 0.05 eV Å."]}, "run_times": {"this_property": ["r²SCAN+SOC single point with band energies (72 atoms, 18 k-points, with a search for the band edges over many further k-points): 4.2 min on 16 vCPUs (AMD EPYC)."]}}